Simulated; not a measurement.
{"formula": "BaSiO3", "space_group": "R-3m", "property": "electric field gradients and quadrupole couplings", "method": {"name": "r²SCAN", "program": "dft", "known_error": "In our tests on 74 crystals, 83 quadrupole couplings of various elements lay typically 10% from the measured ones, and within 25% four times in five, though small ones can be far off."}, "notes": ["The gradients are for atoms at rest. Vzz is the tensor's principal value of largest size. A coupling is the size of eQVzz/h, for the isotope's tabulated quadrupole moment Q (Stone, IAEA, INDC(NDS)-0833, 2021). A site's number counts its element's sites in the structure's order.", "The remaining notes are on the crystal's structure and ground state.", "A real form can lie above another if it is made at high pressure or temperature. DFT can also misrank two forms, as r²SCAN puts rutile above anatase, and hcp Co above bcc.", "The gap in r²SCAN is typically 20 to 30% too narrow, by our tests."], "structure": {"cell": {"a": 5.552, "c": 19.967}, "sites": [["Ba", "3a", 0, 0, 0], ["Ba", "6c", 0, 0, 0.2135], ["Si", "3b", 0, 0, 0.5], ["Si", "6c", 0, 0, 0.3806], ["O", "9e", 0.5, 0, 0], ["O", "18h", 0.1413, 0.8587, 0.5583]], "relaxed_in": "r²SCAN", "starting_structure": "a calculated one from the Materials Project"}, "values": {"sites": {"Ba1": {"Vzz_1e21_V_per_m2": 6.9, "asymmetry": 0.0, "isotope": "137Ba", "quadrupole_coupling_size_MHz": 39.4, "highest_NQR_line_MHz": 19.7}, "Ba2": {"Vzz_1e21_V_per_m2": 5.19, "asymmetry": 0.0, "isotope": "137Ba", "quadrupole_coupling_size_MHz": 29.6, "highest_NQR_line_MHz": 14.8}, "Si1": {"Vzz_1e21_V_per_m2": -1.3, "asymmetry": 0.0}, "Si2": {"Vzz_1e21_V_per_m2": -0.051, "asymmetry": 0.0}, "O1": {"Vzz_1e21_V_per_m2": 12.7, "asymmetry": 0.02, "Vzz_axis": "towards a neighbouring Si", "isotope": "17O", "quadrupole_coupling_size_MHz": 7.84, "highest_NQR_line_MHz": 2.35}, "O2": {"Vzz_1e21_V_per_m2": -6.64, "asymmetry": 0.6, "Vzz_axis": "at right angles to c", "isotope": "17O", "quadrupole_coupling_size_MHz": 4.11, "highest_NQR_line_MHz": 1.16}}}, "ground_state": {"method": "r²SCAN", "program": "dft", "energy_above_hull_meV_per_atom": 256, "magnetic_order": "none"}, "notes_on_the_results": {"notes": ["By Löwdin's projections, O1's p orbital along the axis of Vzz holds 1.51 electrons, and the two across it 1.78 each on average; O2's p orbital along the axis of Vzz holds 1.79 electrons, and the two across it 1.64 each on average. These counts move charge from anions to cations, so they compare only between sites with like neighbours, and to about 0.03 electron. In our tests such counts followed large changes of a gradient, but not always those of about 10%.", "The remaining notes are on the crystal's structure and ground state.", "The crystal lies 256 meV per atom above another structure of this formula, one from the Materials Project in space group C2/c."]}, "run_times": {"this_property": ["r²SCAN single point with electric field gradients (15 atoms, 245 k-points): 9 s on 4 vCPUs (AMD EPYC).", "r²SCAN single point (15 atoms, 245 k-points): 11 s on 4 vCPUs (AMD EPYC).", "Together these used 80 vCPU-seconds."]}}